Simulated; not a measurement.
{"formula": "Ba8P3NCl4", "space_group": "R-3m", "property": "refractive index and optical absorption", "method": {"name": "r²SCAN+rVV10 by independent particles, moved to HSE06's gap, without excitons, local fields, phonons or spin–orbit coupling", "program": "dft", "known_error": "In our tests on 54 crystals with direct gaps over 1.2 eV, it missed the refractive index measured below the gap by 3% on average, while Abbe numbers were about a quarter too high, and absorption near the edge was often only half the measured."}, "notes": ["The onsets share the error of HSE06's gap. In our tests on 150 semiconductors to which it gave 1 to 4 eV, HSE06 missed the measured gap by 0.3 eV on average, and was up to about 1 eV too narrow in ionic ones.", "The remaining notes are on the crystal's structure and ground state.", "The gap in r²SCAN+rVV10 is typically 20 to 30% too narrow, by our tests."], "structure": {"cell": {"a": 9.012, "c": 22.571}, "sites": [["Ba", "6c", 0, 0, 0.2422], ["Ba", "18h", 0.1554, 0.8446, 0.5711], ["P", "9d", 0.5, 0, 0.5], ["N", "3b", 0, 0, 0.5], ["Cl", "3a", 0, 0, 0], ["Cl", "9e", 0.5, 0, 0]], "relaxed_in": "r²SCAN+rVV10", "starting_structure": "a calculated one from the Alexandria database"}, "values": {"refractive_index_at_long_wavelengths": 2.28, "electronic_permittivity": 5.22, "refractive_index_at_589_nm": 2.64, "refractive_index_at_589_nm_by_polarisation": {"across c": 2.67, "along c": 2.57}, "birefringence_at_long_wavelengths": 0.043, "birefringence_at_589_nm": 0.099, "abbe_number": null, "onset_of_direct_absorption_at_1_per_μm_eV": 1.78, "onset_above_band_gap_eV": 0.04, "onset_of_direct_absorption_at_10_per_μm_eV": 2.53, "direct_absorption_at_589_nm_per_μm": 5.2, "efficiency_of_an_ideal_solar_cell_0.5_μm_thick_by_direct_absorption_percent": 26.5}, "ground_state": {"method": "r²SCAN+rVV10", "program": "dft", "energy_above_hull_meV_per_atom": 39, "magnetic_order": "none"}, "notes_on_the_results": {"notes": ["Every transition is moved up by 0.56 eV, which makes the least direct gap 1.74 eV, as in HSE06. That is also its band gap. The calculated cell is nearly 4 copies of a smaller one, whose bands it folds together, so the least direct gap here may be an indirect gap of that smaller cell.", "The transition across r²SCAN+rVV10's least direct gap, at Γ in this cell's folded zone, is weak: its Kane energy 2|p|²/m is 0.21 eV, as a mean over polarisations (0.26 across c and 0.12 along c). Several states lie at each end, and the Kane energy is summed over those at one end. The first transition at that point whose mean Kane energy is 1 eV or more lies 1.17 eV higher.", "Some polarisation reaches 1 per μm at 1.77 eV, and at 1.86 eV all of them do, a spread of 0.09 eV. By axis, it is first reached at 1.77 eV across c and 1.86 eV along c.", "Up to 9 eV, the mean ε₂, smoothed by 0.1 eV, has peaks of 3.2 at 3.1 eV, 5.1 at 4.9 eV and 4.9 at 6.9 eV.", "Light of 589 nm lies above the direct gap, so the index there is the real part of a complex one, which we haven't tested and which can change fast with the wavelength. The mean index doesn't rise from 656 nm to 486, where it is 2.60 and 2.60, so it has no Abbe number.", "Sunlight (AM1.5G) offers 21.5 mA/cm² above the band gap of 1.74 eV, of which a film 500 nm thick on a mirror, with no reflection at its front, absorbs 20.0. With only the radiative loss of a perfect absorber with that gap, a film's efficiency would be 26.5%."]}, "run_times": {"this_property": ["HSE06 single point with band energies (16 atoms, 3×3×3 k-mesh, bands at 3 k-points): 32 s on 16 vCPUs (AMD EPYC).", "r²SCAN+rVV10 single point with independent-particle optics (16 atoms, 3×3×3 k-mesh, 195 bands, k·p interpolation between the k-points): 75 s on 4 vCPUs (Intel Xeon).", "r²SCAN+rVV10 single point with independent-particle optics (16 atoms, 3×3×3 k-mesh, 1 k-point for the optics, 67 empty bands): 55 s on 4 vCPUs (Intel Xeon).", "Together these used 17 vCPU-minutes."]}}